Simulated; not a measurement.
{"formula": "Ca2NbO4", "space_group": "Pbam", "property": "relaxed structure and formation energy", "method": {"name": "r²SCAN", "program": "dft", "known_error": "On oxides and halides in our tests, it missed measured formation enthalpies by 0.07 eV per atom and volumes by 1% on average. Its competing phases and elements may have used any of our builds. Put on one zero, their energies agreed within 0.13 meV per atom in nine of ten, but about one magnetic run in fifty ended in another state."}, "notes": ["A learned potential took the relaxation's first steps, and DFT finished it. No distortion of lower symmetry was looked for, except any that an order of spins or orbitals brings, so the crystal may be unstable against one.", "The hull is built from a list of measured and predicted phases of these elements, in the same method. Most of those were relaxed by a learned potential and then loosely by DFT, which in a few left the potential's cell as it was.", "In our tests the cohesive energies of 22 transition metals missed by 0.4 eV per atom on average, and a compound carries its elements' errors in proportion.", "A label such as Ca1 counts that element's sites, in the structure's order.", "The formation energy is relative to fcc Ca, bcc Nb and O₂ molecules.", "Our list of phases has no other structure of this formula, so none was compared."], "values": {"formation_energy_eV_per_atom": -3.088, "energy_above_hull_meV_per_atom": 71, "cohesive_energy_eV_per_atom": 6.23, "band_gap_eV": 0.96, "gap_is_direct": false, "least_direct_gap_eV": 0.98, "density_g_per_cm3": 4.44, "volume_Å3_per_atom": 12.66, "magnetic_order": "none", "dimensions_of_bonding": 3, "is_polar": false, "nearest_neighbours_Å": {"Nb–O": 1.98, "Ca–O": 2.26}, "neighbours": {"Ca1": "7 O (6 at 2.26 to 2.43 and 1 at 2.82 Å)", "Ca2": "7 O (6 at 2.36 to 2.43 and 1 at 2.86 Å)", "Nb": "6 O (2 at 1.98, 2 at 2.12 and 2 at 2.19 Å) [NbO₆ octahedron, uneven bonds, angles 78 to 94°]", "O1": "2 Nb at 2.12 Å and 3 Ca (1 at 2.26, 1 at 2.43 and 1 at 2.82 Å)", "O2": "2 Nb at 2.19 Å and 3 Ca (1 at 2.38, 1 at 2.43 and 1 at 2.86 Å)", "O3": "1 Nb at 1.98 Å and 4 Ca at 2.32 to 2.38 Å"}, "shortest_distances_of_other_pairs_Å": {"Nb–Nb": 2.89, "Ca–Ca": 3.15, "Ca–Nb": 3.33}, "lowest_mixture_of_other_formulas": [{"formula": "Ca4Nb2O9", "space_group": "P2_1/c", "share_of_atoms": 0.536, "formation_energy_eV_per_atom": -3.243, "structure_is_from": "the Materials Project"}, {"formula": "CaNb2O4", "space_group": "Pbcm", "share_of_atoms": 0.25, "formation_energy_eV_per_atom": -2.928, "structure_is_from": "the Materials Project"}, {"formula": "CaO", "space_group": "Fm-3m", "share_of_atoms": 0.214, "formation_energy_eV_per_atom": -3.219, "structure_is_from": "the Materials Project"}], "energy_above_that_mixture_meV_per_atom": 71}, "structure": {"cell": {"a": 5.793, "b": 9.715, "c": 6.298}, "sites": [["Ca", "4g", 0.078, 0.6792, 0], ["Ca", "4h", 0.0735, 0.6749, 0.5], ["Nb", "4e", 0, 0, 0.2292], ["O", "4g", 0.2463, 0.4497, 0], ["O", "4h", 0.2258, 0.955, 0.5], ["O", "8i", 0.1234, 0.1893, 0.2467]], "relaxed_in": "r²SCAN", "before_relaxation": {"source": "a calculated one from the Alexandria database", "space_group": "Pbam", "cell": {"a": 5.834, "b": 9.867, "c": 3.18}, "sites": [["Ca", "4g", 0.0753, 0.3233, 0], ["Nb", "2b", 0, 0, 0.5], ["O", "4g", 0.2411, 0.0465, 0], ["O", "4h", 0.1243, 0.8089, 0.5]]}}, "notes_on_the_results": {"notes": ["The crystal's relaxation began in space group Pbam with 14 atoms in the primitive cell, and didn't keep that symmetry.", "No lower state came from starting with parallel or opposed spins.", "The band gap is indirect, from a point near k = (0.5, 0, 0.19) to a point near k = (0.4, 0, 0.5). The least direct gap lies at a point near k = (0.44, 0, 0.5). Here k is in the reciprocal axes of the conventional cell.", "At its size, the gap in r²SCAN is typically 20 to 40% too narrow, by our tests, and can be under half the real one."]}, "run_times": {"relaxation_and_ground_state": ["The learned potential PET-MAD, first guess at the structure, which DFT may not use (14 atoms): 13 s on 4 vCPUs (Intel Xeon).", "r²SCAN single point, 19 runs: from 10 s (14 atoms, 162 k-points, light settings) to 4.3 min (28 atoms, 75 k-points, spin-polarised, light settings) on 4 vCPUs, summing to 13 min.", "r²SCAN single point, 19 runs (spin-polarised): from 8 s (14 atoms, 162 k-points, light settings) to 35 s (56 atoms, 36 k-points, light settings) on 16 vCPUs (AMD EPYC), summing to 4.9 min.", "r²SCAN relaxation, 4 runs: from 16 s (14 atoms, 210 k-points, 7 steps) to 2.1 min (28 atoms, 75 k-points, 2 steps) on 4 vCPUs, summing to 5.4 min.", "r²SCAN relaxation, 4 runs (spin-polarised): from 13 s (14 atoms, 135 k-points, 7 steps) to 2.7 min (56 atoms, 32 k-points, 13 steps) on 16 vCPUs (AMD EPYC), summing to 4.9 min.", "r²SCAN relaxation, 2 runs (56 atoms, 32 k-points, spin-polarised, 16 steps): 21 to 34 min each on 32 vCPUs (AMD EPYC).", "r²SCAN single point, 3 runs: from 44 s (14 atoms, 504 k-points) to 12 min (56 atoms, 60 k-points) on 16 vCPUs, summing to 19 min.", "r²SCAN single point with band energies, 3 runs (28 atoms, 72 k-points): from 66 s (bands at 31 k-points) to 1.8 min (bands at 104 k-points) on 4 vCPUs (Intel Xeon), summing to 4.3 min.", "Together these used 39 vCPU-hours."]}}